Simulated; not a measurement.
{"material": "Pm-3m ScPt₃(100) on Cmcm TiSi₂(010)", "family": "joints between two conductors", "design": {"substrate": "TiSi2 Cmcm", "film": "ScPt3", "fit": 1}, "method": "One abrupt interface between two stoichiometric slabs in vacuum, at 0 K, with the film strained to the substrate. Indices are on the axes of each space group's standard setting. Each crystal was relaxed beforehand in r²SCAN+rVV10 in VASP. The learned potential PET-MAD ranked its faces and endings, and with D3 chose the arrangement, and but for magnetic metals and some other magnets set the film's thinning and inner displacements and each slab's far face, which DFT holds as they are. r²SCAN+rVV10 in our DFT code (PAW, 480 eV, dipole correction) relaxed up to 6 Å on each side of the interface, and the same atoms of each slab alone, for up to three pairs of endings. The values are those of the pair with the highest work of separation less the cost of its two cuts, which is the potential's less what the bare slabs gain in DFT.", "check_against_measurements": {"summary": "The works were compared with published values for 30 pairs. The 6 pairs of solid elements, whose values rest on estimated surface energies, were 0.27 J/m² off (root mean square), but the 24 of a metal on a carbide, nitride or boride, mostly measured as liquid drops and then raised by 28% (the median by which the solid metals' calculated surface energies exceed their liquids' measured surface tensions), were 1.3 J/m² too high on average, and their differences hardly beat predicting none (1.15 against 1.26 J/m²). The work functions of 41 faces, nearly all of elements, were 0.31 eV off, and 0.11 eV too low on average. Works between other compounds, and the distance, are unchecked. About a fifth of the library was added after this comparison: most of its magnets, ordered alloys and semimetals, every crystal of over 24 atoms, and those with Pr, Nd or a noble gas.", "properties": {"work of separation": {"bar": "missed, with an error in a change of 1.18 J/m², against a bar of 0.45 and 1.44 for predicting no change", "least_change_taken_as_resolved": "1.45 J/m²"}, "contact potential": {"bar": "missed, with an error in a change of 0.41 eV, against a bar of 0.30 and 0.82 for predicting no change", "least_change_taken_as_resolved": "0.45 eV"}}}, "warnings": ["Nothing tests how far the two crystals would react in time, or whether this interface could be grown. Other faces, endings or oxygen contents can give very different values."], "caution": "Some of these results are doubtful; see the notes after them.", "substrate": {"formula": "TiSi2", "space_group": "Cmcm", "lattice_lengths_A": [3.522, 13.501, 3.563], "face": "(010)", "cells_in_the_ending": 1, "outer_planes_before_relaxing": "Ti, Si at 0.6 Å, Si at 2.2 Å, Ti at 2.8 Å", "on_the_relaxed_bare_face": "each element's outermost atom lies at a depth of 0.0 Å for Ti and 0.1 Å for Si", "bare_work_function_eV": 3.68}, "film": {"formula": "ScPt3", "space_group": "Pm-3m", "lattice_lengths_A": [3.973, 3.973, 3.973], "face": "(100)", "cells_in_the_ending": 1, "outer_planes_before_relaxing": "Pt₂, ScPt at 2.0 Å", "on_the_relaxed_bare_face": "each element's outermost atom lies at a depth of 0.0 Å for Pt and 1.8 Å for Sc", "note": "The lattice lengths are the unstrained crystal's, and the bare levels the strained film's.", "bare_work_function_eV": 5.25}, "fit": "4 cells of ScPt₃(100) on 5 of TiSi₂(010), with [001] along [201], in 62.8 Å² and 108 atoms; the film is strained by +0.3% and −0.9% in the plane and +0.5% along its normal", "values": {"work_of_separation_J_per_m2": 4.39, "shortest_distance_across_A": 2.44, "contact_potential_eV": 1.58}, "standard_errors": {"work_of_separation_J_per_m2": 0.08, "contact_potential_eV": 0.81, "shortest_distance_across_A": 0.05}, "definitions": {"work_of_separation_J_per_m2": "The energy to part the interface into two relaxed slabs, with the film still strained.", "shortest_distance_across_A": "The shortest distance between an atom of the substrate and one of the film.", "contact_potential_eV": "The film's work function less the substrate's, on the bare faces that join.", "standard_errors": "Rough allowances for tied endings, a field in a slab, charge in r²SCAN's bands or a semimetal's gap on the k-mesh. They aren't statistical, and leave out the method's own error."}, "search": ["the learned potential PET-MAD, with D3's dispersion, relaxed 48 placings of 6 pairs of endings, and has a work of separation of 4.68 J/m² for this one", "TiSi₂ ends, before relaxing and in one cell of its face, in Ti, Si at 0.6 Å, Si at 2.2 Å, Ti at 2.8 Å", "ScPt₃ ends, before relaxing and in one cell of its face, in Pt₂, ScPt at 2.0 Å"], "other_endings": ["in the same DFT with TiSi₂ ending in Si, Ti at 0.6 Å, Si₂ at 2.6 Å, which ranks 0.01 J/m² behind: contact potential +0.99 eV and work of separation 4.23 J/m², with a bare work function of 4.26 eV for TiSi₂ and Pt–Si nearest across (its joined cell's furthest atom, of Pt, moved 1.06 Å)", "in the same DFT with TiSi₂ ending in Si₂, Ti at 2.0 Å, Si at 2.6 Å, which ranks 0.04 J/m² behind: contact potential −0.05 eV and work of separation 4.32 J/m², with a bare work function of 5.30 eV for TiSi₂ and Pt–Si nearest across (its joined cell's furthest atom, of Si, moved 0.38 Å)", "another pair of endings ties with the first, in this ranking or in the potential's alone, so its values could have come first"], "bonding": "shortest distance across 2.44 Å (Pt–Si, the film's atom first); contacts within 1.17 times their covalent radii and 0.7 Å of both atoms' shortest: Pt–Si 12.7 per nm² at 2.44–2.52 Å, Pt–Ti 19.1 per nm² at 2.47–2.77 Å", "structure": {"cell_A": [[-7.045, 3.563, 0.0], [-3.522, -7.127, 0.0], [0.0, 0.0, 38.4]], "symbols": "Si Si Ti Si Si Ti Si Si Ti Si Si Ti Si Si Ti Si Si Ti Si Si Ti Si Si Ti Si Si Ti Si Si Ti Si Si Ti Si Si Ti Si Si Ti Si Si Ti Si Si Ti Si Si Ti Si Si Ti Si Si Ti Si Si Ti Si Si Ti Sc Pt Pt Pt Sc Pt Pt Pt Sc Pt Pt Pt Sc Pt Pt Pt Sc Pt Pt Pt Sc Pt Pt Pt Sc Pt Pt Pt Sc Pt Pt Pt Sc Pt Pt Pt Sc Pt Pt Pt Sc Pt Pt Pt Sc Pt Pt Pt", "substrate_atoms": 60, "positions_from_the_learned_potential_A": [[-7.05, -2.67, 7.45], [-5.29, -0.88, 7.47], [-5.29, -2.67, 9.48], [-7.05, -0.89, 9.97], [-3.52, -2.67, 11.58], [-5.28, -0.89, 12.2], [-5.28, -2.67, 14.16], [-7.04, -0.89, 14.19], [-7.08, -2.66, 16.12], [-5.25, -0.98, 16.84], [-5.29, -2.67, 19.69], [-3.51, -1.01, 18.77], [-7.05, 0.89, 7.45], [-8.81, -4.45, 7.47], [-5.29, 0.89, 9.48], [-7.05, 2.67, 9.97], [-3.52, 0.89, 11.58], [-5.28, 2.67, 12.2], [-5.28, 0.89, 14.16], [-7.05, 2.67, 14.2], [-7.01, 0.89, 16.16], [-8.82, -4.44, 16.79], [-5.2, 0.88, 18.39], [-7.06, -4.34, 18.77], [-3.53, -2.67, 7.45], [-1.76, -0.88, 7.47], [-1.76, -2.67, 9.48], [-3.53, -0.89, 9.97], [-7.05, 0.89, 11.58], [-1.76, -0.89, 12.2], [-1.75, -2.67, 14.15], [-3.52, -0.89, 14.19], [-3.49, -2.69, 16.12], [-1.75, -0.91, 16.78], [-1.75, -2.73, 18.36], [-7.05, 2.67, 18.9], [-3.53, 0.89, 7.45], [-5.29, -4.45, 7.47], [-1.76, 0.89, 9.48], [-7.05, -4.45, 9.97], [-3.52, -6.24, 11.58], [-5.28, -4.45, 12.2], [-5.29, -6.23, 14.16], [-7.05, -4.45, 14.19], [-3.52, 0.89, 16.15], [-5.32, -4.37, 16.84], [-1.85, 0.89, 18.38], [-3.61, -4.46, 18.74], [-3.53, -6.23, 7.45], [-8.81, -0.88, 7.47], [-8.81, -2.67, 9.48], [-3.53, -4.45, 9.97], [-7.05, -2.67, 11.58], [-8.81, -0.89, 12.2], [-8.82, -2.67, 14.15], [-3.53, -4.45, 14.19], [-3.56, -6.23, 16.17], [-8.81, -0.89, 16.73], [-8.82, -2.62, 18.36], [-6.97, -0.89, 18.74], [-4.41, -5.34, 30.95], [-5.28, -2.67, 30.87], [-6.16, -4.45, 28.92], [-3.52, -3.56, 28.92], [-4.4, -5.35, 26.92], [-5.28, -2.67, 26.91], [-6.16, -4.46, 24.95], [-3.51, -3.56, 24.95], [-4.35, -5.4, 22.96], [-5.28, -2.67, 23.05], [-6.14, -4.5, 21.09], [-3.48, -3.54, 21.07], [-7.93, -3.56, 30.95], [-8.81, -0.89, 30.87], [-9.69, -2.67, 28.92], [-7.04, -1.78, 28.92], [-7.93, -3.56, 26.92], [-8.8, -0.89, 26.91], [-9.69, -2.69, 24.93], [-7.06, -1.78, 24.95], [-7.98, -3.61, 22.96], [-8.81, -0.89, 22.97], [-9.66, -2.65, 20.68], [-7.09, -1.8, 21.08], [-2.64, -1.78, 30.95], [-3.52, 0.89, 30.87], [-4.4, -0.89, 28.92], [-1.76, 0.0, 28.92], [-2.64, -1.78, 26.92], [-3.52, 0.89, 26.91], [-4.4, -0.88, 24.95], [-1.75, -0.01, 24.93], [-2.59, -1.73, 22.95], [-3.52, 0.89, 22.98], [-4.43, -0.84, 21.08], [-1.79, 0.03, 20.71], [-6.17, 0.0, 30.95], [-7.05, 2.67, 30.87], [-7.92, 0.89, 28.92], [-5.28, 1.78, 28.92], [-6.17, -0.0, 26.92], [-7.04, 2.67, 26.91], [-7.92, 0.91, 24.93], [-5.3, 1.79, 24.93], [-6.22, 0.06, 22.96], [-7.05, 2.68, 22.8], [-7.96, 0.87, 20.68], [-5.26, 1.76, 20.72]], "relaxed_positions_A": [[-7.05, -2.67, 7.45], [-5.29, -0.88, 7.47], [-5.29, -2.67, 9.48], [-7.05, -0.89, 9.97], [-3.52, -2.67, 11.58], [-5.28, -0.89, 12.2], [-5.28, -2.67, 14.19], [-7.04, -0.89, 14.2], [-7.08, -2.66, 16.13], [-5.25, -1.01, 16.92], [-5.28, -2.67, 19.73], [-3.5, -0.97, 18.84], [-7.05, 0.89, 7.45], [-8.81, -4.45, 7.47], [-5.29, 0.89, 9.48], [-7.05, 2.67, 9.97], [-3.52, 0.89, 11.58], [-5.28, 2.67, 12.2], [-5.28, 0.89, 14.19], [-7.04, 2.67, 14.2], [-7.02, 0.87, 16.18], [-8.83, -4.44, 16.82], [-5.23, 0.89, 18.39], [-7.07, -4.38, 18.84], [-3.53, -2.67, 7.45], [-1.76, -0.88, 7.47], [-1.76, -2.67, 9.48], [-3.53, -0.89, 9.97], [-7.05, 0.89, 11.58], [-1.76, -0.89, 12.2], [-1.76, -2.68, 14.18], [-3.52, -0.89, 14.2], [-3.48, -2.68, 16.13], [-1.74, -0.91, 16.82], [-1.77, -2.71, 18.41], [-7.04, 2.67, 18.95], [-3.53, 0.89, 7.45], [-5.29, -4.45, 7.47], [-1.76, 0.89, 9.48], [-7.05, -4.45, 9.97], [-3.52, -6.24, 11.58], [-5.28, -4.45, 12.2], [-5.29, -6.23, 14.19], [-7.05, -4.45, 14.2], [-3.52, 0.89, 16.18], [-5.32, -4.34, 16.92], [-1.82, 0.89, 18.39], [-3.58, -4.49, 18.83], [-3.53, -6.23, 7.45], [-8.81, -0.88, 7.47], [-8.81, -2.67, 9.48], [-3.53, -4.45, 9.97], [-7.05, -2.67, 11.58], [-8.81, -0.89, 12.2], [-8.81, -2.67, 14.18], [-3.53, -4.46, 14.2], [-3.54, -6.22, 16.18], [-8.81, -0.89, 16.8], [-8.8, -2.63, 18.42], [-6.99, -0.86, 18.83], [-4.41, -5.34, 31.01], [-5.29, -2.67, 30.93], [-6.16, -4.45, 28.98], [-3.52, -3.56, 28.98], [-4.4, -5.34, 26.98], [-5.28, -2.67, 26.98], [-6.17, -4.46, 24.99], [-3.51, -3.57, 24.99], [-4.35, -5.4, 23.01], [-5.28, -2.67, 23.09], [-6.16, -4.48, 21.14], [-3.48, -3.55, 21.12], [-7.93, -3.56, 31.01], [-8.81, -0.89, 30.93], [-9.69, -2.67, 28.98], [-7.05, -1.78, 28.98], [-7.93, -3.56, 26.98], [-8.81, -0.89, 26.98], [-9.69, -2.68, 24.99], [-7.06, -1.77, 24.99], [-7.99, -3.61, 23.01], [-8.81, -0.89, 23.01], [-9.66, -2.65, 20.76], [-7.09, -1.79, 21.12], [-2.64, -1.78, 31.01], [-3.52, 0.89, 30.93], [-4.4, -0.89, 28.98], [-1.76, 0.0, 28.98], [-2.64, -1.78, 26.98], [-3.52, 0.89, 26.98], [-4.4, -0.88, 24.99], [-1.75, 0.0, 24.99], [-2.58, -1.73, 23.01], [-3.52, 0.89, 23.01], [-4.41, -0.86, 21.14], [-1.79, 0.06, 20.77], [-6.17, 0.0, 31.01], [-7.05, 2.68, 30.93], [-7.93, 0.9, 28.98], [-5.28, 1.78, 28.98], [-6.17, 0.0, 26.98], [-7.04, 2.67, 26.98], [-7.93, 0.91, 24.99], [-5.3, 1.78, 24.99], [-6.22, 0.06, 23.01], [-7.05, 2.67, 22.89], [-7.96, 0.87, 20.76], [-5.25, 1.73, 20.77]], "largest_force_eV_per_A": 0.009}, "notes_on_the_results": {"warnings": ["The joined cell has rearranged, moving an atom of Si in TiSi₂ by 1.4 Å, and another search could end elsewhere."]}, "run_times": ["structure search with the learned potential PET-MAD and D3 (108 atoms): 265 s on 16 vCPUs (AMD EPYC).", "r²SCAN+rVV10 relaxation of a slab in our DFT code, 7 runs (48 to 108 atoms): 28 to 201 s each on 16 vCPUs (AMD EPYC, Intel Xeon).", "r²SCAN+rVV10 single point of a slab in our DFT code, 7 runs (48 to 108 atoms): 18 to 346 s each on 16 vCPUs (AMD EPYC, Intel Xeon)."]}